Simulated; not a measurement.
{"formula": "CaLa2B10O19", "space_group": "C2", "property": "relaxed structure and formation energy", "method": {"name": "r²SCAN", "program": "dft", "known_error": "On oxides and halides in our tests, it missed measured formation enthalpies by 0.07 eV per atom and volumes by 1% on average. Its competing phases and elements may have used one too. Put on one zero, their energies agreed within 0.13 meV per atom in nine of ten, but about one magnetic run in fifty ended in another state."}, "notes": ["A learned potential took the relaxation's first steps, and DFT finished it. No distortion of lower symmetry was looked for, except any that an order of spins or orbitals brings, so the crystal may be unstable against one.", "The hull is built from a list of measured and predicted phases of these elements, in the same method. Most of those were relaxed by a learned potential and then loosely by DFT, which in a few left the potential's cell as it was.", "A label such as B1 counts that element's sites, in the structure's order.", "Our list of phases has no other structure of this formula, so none was compared.", "The gap in r²SCAN is typically 20 to 30% too narrow, by our tests."], "structure": {"cell": {"a": 11.046, "b": 6.572, "c": 9.118, "beta": 91.44}, "sites": [["Ca", "2a", 0, -0.0035, 0], ["La", "4c", 0.1625, 0.184, 0.6417], ["B", "4c", 0.0384, 0.5083, 0.3383], ["B", "4c", 0.0663, 0.877, 0.3735], ["B", "4c", 0.1151, 0.7452, 0.7706], ["B", "4c", 0.1726, 0.1973, 0.2916], ["B", "4c", 0.2325, 0.2059, 0.0285], ["O", "2b", 0, 0.9503, 0.5], ["O", "4c", 0.0164, 0.8937, 0.7539], ["O", "4c", 0.0708, 0.3088, 0.366], ["O", "4c", 0.0728, 0.5389, 0.7231], ["O", "4c", 0.1104, 0.6629, 0.3872], ["O", "4c", 0.1451, 0.1838, 0.1354], ["O", "4c", 0.1488, 0.7398, 0.9273], ["O", "4c", 0.1772, 0.997, 0.363], ["O", "4c", 0.1943, 0.1853, 0.8886], ["O", "4c", 0.2164, 0.8092, 0.6809]], "relaxed_in": "r²SCAN", "before_relaxation": {"source": "a measured one from the Crystallography Open Database", "space_group": "C2", "cell": {"a": 11.043, "b": 6.563, "c": 9.129, "beta": 91.47}, "sites": [["Ca", "2a", 0, 0, 0], ["La", "4c", 0.1624, 0.1855, 0.6405], ["B", "4c", 0.0397, 0.5074, 0.3392], ["B", "4c", 0.0674, 0.8774, 0.3751], ["B", "4c", 0.1142, 0.7449, 0.7688], ["B", "4c", 0.1728, 0.1971, 0.2928], ["B", "4c", 0.2327, 0.2067, 0.0289], ["O", "2b", 0, 0.9505, 0.5], ["O", "4c", 0.0157, 0.895, 0.7537], ["O", "4c", 0.0714, 0.3089, 0.3681], ["O", "4c", 0.0722, 0.5383, 0.7213], ["O", "4c", 0.1116, 0.6624, 0.3876], ["O", "4c", 0.1456, 0.1847, 0.1372], ["O", "4c", 0.1482, 0.7391, 0.9268], ["O", "4c", 0.1782, 0.9967, 0.3641], ["O", "4c", 0.1939, 0.1851, 0.8903], ["O", "4c", 0.2158, 0.811, 0.679]]}}, "values": {"formation_energy_eV_per_atom": -2.931, "energy_above_hull_meV_per_atom": 0, "cohesive_energy_eV_per_atom": 6.86, "band_gap_eV": 5.37, "gap_is_direct": false, "least_direct_gap_eV": 5.39, "density_g_per_cm3": 3.66, "volume_Å3_per_atom": 10.34, "magnetic_order": "none", "dimensions_of_bonding": 3, "is_polar": true, "nearest_neighbours_Å": {"B–O": 1.34, "La–O": 2.27, "Ca–O": 2.35}, "neighbours": {"Ca": "8 O (4 at 2.35, 2 at 2.46 and 2 at 2.70 Å)", "La": "10 O at 2.27 to 2.83 Å [1 more O at 3.36 Å]", "B1 and B5": "3 O at 1.34 to 1.40 Å", "B2, B3 and B4": "4 O at 1.45 to 1.52 Å", "O1, O3 and O8": "2 B at 1.38 to 1.52 Å (120 to 142° apart) and 2 La at 2.67 to 2.83 Å", "O2": "2 B at 1.46 and 1.47 Å (119° apart), 1 Ca at 2.35 Å and 1 La at 2.72 Å", "O4, O5 and O10": "2 B at 1.35 to 1.49 Å (114 to 122° apart) and 1 La at 2.53 to 2.65 Å", "O6 and O7": "2 B at 1.38 to 1.47 Å (120 to 123° apart) and 1 Ca at 2.35 to 2.46 Å", "O9": "1 B at 1.34 Å, 1 La at 2.27 Å and 1 Ca at 2.70 Å"}, "shortest_distances_of_other_pairs_Å": {"Ca–B": 2.92, "La–B": 3.09, "Ca–La": 3.96}, "lowest_mixture_of_other_formulas": [{"formula": "CaLaB5O10", "space_group": "P2_1/c", "share_of_atoms": 0.531, "formation_energy_eV_per_atom": -2.972, "structure_is_by_analogy": true}, {"formula": "LaB5O9", "space_group": "P2_1/c", "share_of_atoms": 0.469, "formation_energy_eV_per_atom": -2.86, "structure_is_from": "the Materials Project"}], "energy_above_that_mixture_meV_per_atom": -12}, "measured": ["Measured at an unlisted temperature: a = 11.043 Å, b = 6.563 Å, c = 9.129 Å and β = 91.47° (Wu et al., Chemistry of Materials 13, 753, 2001; COD 4001748). The relaxed volume is the same. In the measured cell, the relaxed fractional coordinates put every atom within 0.03 Å of its measured place.", "Measured: band gap 8.3 eV.", "Measured: density 3.665 g/cm³ (single crystal, calculated from X-ray cell).", "Measured: density 3.665 g/cm³ (single crystal).", "Measured: volume 10.33 Å³/atom (diffraction)."], "notes_on_the_results": {"notes": ["Through its 8 O, Ca shares edges with 2 La and 4 B, and corners with 6 B. Through its 10 O, La shares a face with 1 La, edges with 1 Ca and 6 B, and corners with 2 La and 7 B. Through its 3 to 4 O, each B shares edges with 0 to 1 Ca and 0 to 3 La, and corners with 0 to 1 Ca, 0 to 3 La and 2 to 4 B (B–O–B 114 to 142°).", "The formation energy is relative to fcc Ca, double hcp La, α-rhombohedral B and O₂ molecules.", "The relaxed crystal is itself among the listed phases, one from the Materials Project, and the Materials Project or the COD lists a sample in its space group.", "No moments survive from a start with parallel spins.", "The band gap is indirect, from Γ to the zone-boundary point k = (1, 0, 0). The least direct gap lies at Γ. Here k is in the reciprocal axes of the conventional cell."]}, "run_times": {"relaxation_and_ground_state": ["The learned potential PET-MAD, first guess at the structure, which DFT may not use (32 atoms): 15 s on 4 vCPUs (Intel Xeon).", "r²SCAN single point, 2 runs (32 atoms): 15 s (36 k-points, spin-polarised) and 19 s (120 k-points) on 16 vCPUs (AMD EPYC).", "r²SCAN relaxation (32 atoms, 36 k-points, 5 steps): 12 s on 16 vCPUs (AMD EPYC).", "r²SCAN single point with band energies, 2 runs (32 atoms, 36 k-points): 16 s (bands at 32 k-points) and 24 s (bands at 73 k-points) on 16 vCPUs (AMD EPYC).", "Together these used 24 vCPU-minutes."]}}